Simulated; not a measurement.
{"formula": "V5Zn", "space_group": "Cmmm", "property": "magnetocrystalline anisotropy and orbital moments", "method": {"name": "r²SCAN with spin–orbit coupling, in the projected form, by second variation, summed by tetrahedra", "program": "dft", "known_error": "On 20 ferromagnetic metals in our tests, given their measured structures and orders, it had the measured easy direction for 16 and the anisotropy constant within a factor of two for 10, but another order can reverse its sign. r²SCAN has no unique form for spins that can tilt. On 60 random magnets with small cells, in the DFT code but with smearing, older PAW data and coarser k-meshes, the spin–orbit part in its multicollinear form, which we trust less, differed from the projected form's by a median of 21%, and had the other sign for 6. In the projected form, second variation came within 10% of self-consistent runs for 56 of the 58 of those that had both."}, "notes": ["In the calculated order, spins are opposed in all of the V2–V2 pairs at 2.84 Å and in all of the V1–V2 pairs at 3.05 Å. An element's sites are numbered as they come in the structure. The real crystal's pattern can be another.", "The anisotropy is for 0 K, and includes the dipolar energy. We haven't tested the orbital moments against measurements.", "The remaining notes are on the crystal's structure and ground state.", "r²SCAN's large moments on V made several metals' volumes over 5% too large in our tests."], "caution": "The crystal's structure or ground state is in some doubt; see the notes after the results.", "structure": {"cell": {"a": 4.284, "b": 12.432, "c": 3.088}, "sites": [["V", "2a", 0, 0, 0], ["V", "4i", 0, 0.3249, 0], ["V", "4j", 0, 0.1629, 0.5], ["Zn", "2c", 0.5, 0, 0.5]], "relaxed_in": "r²SCAN", "starting_structure": "a calculated one from the Alexandria database"}, "values": {"anisotropy_constant_MJ_per_m3": 0.087, "anisotropy_energy_meV_per_magnetic_atom": 0.015, "easy_axis": "c", "hard_axis": "b", "direction_is_clear_of_the_k_point_error": true, "orbital_moments_μB": {"spins along c": {"V1": -0.024, "V2": -0.019}, "spins along a": {"V1": -0.021, "V2": -0.018}}}, "ground_state": {"method": "r²SCAN", "program": "dft", "energy_above_hull_meV_per_atom": null, "magnetic_order": "antiferromagnetic"}, "notes_on_the_results": {"notes": ["Spin–orbit coupling is added to the collinear state by second variation. In r²SCAN the spin moments within atomic spheres are V1 ±1.58, V2 ±1.27 μB.", "The easiest direction is c. Spins along a cost 0.0149 meV per magnetic atom more, and along b, the hardest, 0.0156. The barrier between the first two is K = 0.087 MJ/m³, to within about 0.013 from the k-points and how they are summed.", "In meV per magnetic atom, the energy along a less that along c is made of +0.0079 from spin–orbit coupling in second variation with smearing, +0.0044 from removing the smearing and +0.0026 from the dipolar fields between the atoms (without a sample's shape). Half the change in each element's spin–orbit energy is V +0.0100, Zn −0.0020. That splits what two elements cause together equally between them, and would add up to the first part if second order were exact. The shares leave out what removing the smearing adds, so they are at best a rough guide to which element causes the anisotropy.", "Orbital moments are means over a site's atoms, projected on orthogonalised (Löwdin) atomic orbitals, in second variation, and positive where parallel to the atom's spin.", "The dipolar part is summed over the spin density of the run without spin–orbit coupling. It leaves out each atom's field on itself, taking an atom to be all the points that lie nearest to it.", "In its projected form, r²SCAN sees the spin density only along the direction that is being tested, so a tilt of the spins away from that direction has no exchange field.", "The finest k-mesh has 1,944 points. The directions' energies are summed on it by tetrahedra, which have no smearing but converge more slowly with the k-mesh. The density, the spin and orbital moments and the elements' shares have a Gaussian smearing of 0.1 eV. The PAW data and the cutoff, of 429 eV, are the defaults of the DFT code.", "The remaining notes are on the crystal's structure and ground state.", "Only some starts reach its moments, and DFT often gives such a metal moments that the real one lacks, so this one's may not be real.", "The energy above the hull isn't given."]}, "run_times": {"this_property": ["r²SCAN single point (12 atoms, 243 k-points, spin-polarised): 50 s on 4 vCPUs (Intel Xeon).", "NumPy and SciPy, dipolar sum over the spin density: 10 s on 4 vCPUs (Intel Xeon).", "r²SCAN single point with force-theorem magnetic anisotropy, continued from the converged state (12 atoms, 243 k-points, 1,944-point k-mesh for the non-self-consistent bands, spin-polarised): 8.3 min on 4 vCPUs (Intel Xeon).", "Together these used 37 vCPU-minutes."]}}